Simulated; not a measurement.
{"formula": "Ba5SrLa2Fe4O15", "space_group": "Cc", "property": "effective masses", "method": {"name": "r²SCAN+U without spin–orbit coupling or phonons, as the bare bands' conductivity masses, averaged over each edge's carriers at 300 K", "program": "The DFT code and BoltzTraP2 26.3.1"}, "notes": ["A carrier's mass is the harmonic mean over directions.", "The distance to the next band is the least at one k-point, among the states within 0.1 eV of the edge.", "A density-of-states mass is that of one band with both spins which would hold as many carriers.", "The moments are held in their order, which a real crystal may have lost at 300 K. Another order, even of nearly the same energy, can halve or double a heavy mass.", "Values are capped at 50 mₑ. A heavier mass is only rough, and the interpolation's noise can make it far too light.", "These masses can depend strongly on the U, and with the same U two codes differed by a quarter in one of our tests. Real carriers in such a crystal may hop as small polarons, which are left out.", "Coordinates of k are in the reciprocal axes of the conventional cell.", "The remaining notes are on the crystal's structure and ground state.", "In our tests on oxides, the gap in r²SCAN with a U missed measured ones by 0.5 eV on average, and was about as often too wide as too narrow.", "r²SCAN+U can choose the wrong magnetic order, or give one to a crystal that really has none."], "caution": "Some of these results are doubtful; see the notes after them.", "structure": {"cell": {"a": 11.837, "b": 20.487, "c": 7.054, "beta": 90.23}, "sites": [["Ba", "4a", 0, -0.0003, 0], ["Ba", "4a", 0.0066, 0.175, 0.1577], ["Ba", "4a", 0.0013, 0.3317, 0.4718], ["Ba", "4a", 0.2381, 0.4131, 0.1638], ["Ba", "4a", 0.2568, 0.0914, 0.6551], ["Sr", "4a", 0.2854, 0.2411, 0.3252], ["La", "4a", 0.2207, 0.2635, 0.8238], ["La", "4a", 0.4947, 0.0215, 0.3269], ["Fe", "4a", 0.2313, 0.4143, 0.6601], ["Fe", "4a", 0.2654, 0.0916, 0.1546], ["Fe", "4a", 0.4986, 0.1672, 0.5142], ["Fe", "4a", 0.5022, 0.3212, 0.1586], ["O", "4a", 0.0032, 0.251, 0.8314], ["O", "4a", 0.1231, 0.2938, 0.1554], ["O", "4a", 0.126, 0.3776, 0.836], ["O", "4a", 0.1324, 0.2019, 0.527], ["O", "4a", 0.1269, 0.4654, 0.5225], ["O", "4a", 0.136, 0.0591, 0.2661], ["O", "4a", 0.2368, 0.1662, 0.0089], ["O", "4a", 0.2766, 0.3399, 0.53], ["O", "4a", 0.3437, 0.4648, 0.7671], ["O", "4a", 0.3534, 0.0302, 0.0221], ["O", "4a", 0.3714, 0.309, 0.0111], ["O", "4a", 0.3755, 0.1233, 0.3309], ["O", "4a", 0.3785, 0.2077, 0.6652], ["O", "4a", 0.5148, 0.4027, 0.2694], ["O", "4a", 0.4973, 0.0832, 0.6599]], "relaxed_in": "r²SCAN+U (U = 2.5 eV on Fe)", "starting_structure": "a calculated one from the Materials Project"}, "values": {"electron_mass_mₑ": 17, "electron_masses_by_direction_mₑ": {"at 4° from c": 9.8, "at 4° from the normal to the bc plane": 15, "along b": "over 50"}, "electron_density_of_states_mass_mₑ": 5.3, "effective_density_of_conduction_states_at_300_K_per_cm3": 3.1e+20, "conduction_bottom_at": "zone-boundary point k = (0, 1, 0)", "distance_to_the_next_conduction_band_of_its_spin_eV": 0.0, "distance_to_the_conduction_bottom_of_the_other_spin_eV": 0.12, "hole_mass_mₑ": 15, "hole_masses_by_direction_mₑ": {"at 21° from c": 10, "along b": 18, "at 10° from [101]": 20}, "hole_density_of_states_mass_mₑ": 5.3, "effective_density_of_valence_states_at_300_K_per_cm3": 3.1e+20, "valence_top_at": "Γ", "distance_to_the_next_valence_band_of_its_spin_eV": 0.0, "distance_to_the_valence_top_of_the_other_spin_eV": 0.04}, "ground_state": {"method": "r²SCAN+U", "program": "dft", "energy_above_hull_meV_per_atom": 0, "magnetic_order": "ferrimagnetic", "kind_of_order_is_decided_in_this_method": false}, "notes_on_the_results": {"notes": ["Electrons, whose edge lies at the zone-boundary point k = (0, 1, 0): 9.81 mₑ at 4° from c, 15.0 at 4° from the normal to the bc plane and 100 along b, with a harmonic mean of 16.8. Their density-of-states mass, that of one band with both spins which would hold as many carriers as all their valleys do, is 5.34 mₑ. At the edge's own wavevector, the next band of its spin lies 0.17 eV higher. Among the states within 0.1 eV of the edge, that vertical distance falls to zero. The other spin's edge lies about 0.12 eV higher.", "The remaining notes are on the crystal's structure and ground state.", "The magnetic order is undecided, since the lowest states are too close to rank with confidence.", "The gap depends on the order: in r²SCAN+U and on the same k-points, another state, with opposed spins and no net moment, has a gap that is 0.14 eV wider."], "on_the_method": {"known_error": "We have no test on magnets or on bands as narrow as its electrons' and holes', whose masses depend strongly on the functional and the U, and whose real carriers often hop as small polarons."}}, "run_times": {"this_property": ["r²SCAN+U single point with band energies, 7 runs (54 atoms, 48 k-points, spin-polarised): from 3.0 min (bands at 84 k-points) to 11 min (bands at 160 k-points) on 16 vCPUs, summing to 51 min.", "BoltzTraP2, band interpolation and Boltzmann transport (54 atoms, 38 bands, 224 irreducible k-points): 5 s on 4 vCPUs (Intel Xeon).", "Together these used 14 vCPU-hours."]}}